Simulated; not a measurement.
{"formula": "Ca2Mg12Au7", "space_group": "P-6", "property": "electric field gradients and quadrupole couplings", "method": {"name": "r²SCAN", "program": "dft", "known_error": "In our tests on 74 crystals, 83 quadrupole couplings of various elements lay typically 10% from the measured ones, and within 25% four times in five, though small ones can be far off."}, "notes": ["Spin–orbit coupling is left out, which can move the gradients at and beside Au. In our tests it moved some heavy elements' by next to nothing, and Bi's in Bi₂Se₃ by over half."], "caution": "Some of these results are doubtful; see the notes after them.", "values": {"sites": null}, "structure": {"cell": {"a": 11.056, "c": 4.157}, "sites": [["Ca", "1a", 0, 0, 0], ["Ca", "1d", "1/3", "2/3", 0.5], ["Mg", "3j", 0.1004, 0.3867, 0], ["Mg", "3j", 0.3887, 0.2151, 0], ["Mg", "3k", 0.053, 0.7659, 0.5], ["Mg", "3k", 0.5385, 0.1113, 0.5], ["Au", "1e", "2/3", "1/3", 0], ["Au", "3j", 0.0806, 0.6197, 0], ["Au", "3k", 0.2488, 0.0431, 0.5]], "relaxed_in": "r²SCAN", "starting_structure": "a calculated one from the Alexandria database"}, "ground_state": {"method": "r²SCAN", "program": "dft", "energy_above_hull_meV_per_atom": 0, "magnetic_order": "none"}, "notes_on_the_results": {"notes": ["The gradients are for atoms at rest. Vzz is the tensor's principal value of largest size, in 10²¹ V/m², and η its asymmetry. C_Q is the size of eQVzz/h, for ¹⁹⁷Au, which has spin 3/2 and Q = +547 mb (Stone, IAEA, INDC(NDS)-0833, 2021). A site's number counts its element's sites in the structure's order. None is given as a value, since a gradient at Au didn't settle.", "The gradient at Au1 didn't settle, since its Vzz of about +1.17 changes by 1.53 on a coarser mesh of k-points.", "At Au2, Vzz = −5.45 at right angles to c and η = 0.48, so ¹⁹⁷Au has C_Q = 72.0 MHz and its NQR line at 37.4 MHz. A coarser mesh of k-points changes it by 8%.", "At Au3, Vzz = −6.68 at right angles to c and η = 0.01, so ¹⁹⁷Au has C_Q = 88.4 MHz and its NQR line at 44.2 MHz. A coarser mesh of k-points changes it by 13%.", "By Löwdin's projections, Au2's d orbitals hold 9.82 electrons, and dxy + dx²−y² − (dxz + dyz)/2 − dz² is 0.00, with z along the axis of Vzz; Au3's d orbitals hold 9.82 electrons, and dxy + dx²−y² − (dxz + dyz)/2 − dz² is 0.00, with z along the axis of Vzz. These counts move charge from anions to cations, so they compare only between sites with like neighbours, and to about 0.03 electron. A positive imbalance makes Vzz more positive, but uneven p orbitals, which aren't counted, often outweigh it.", "Vzz at other sites: Ca1 −1.13, Ca2 −1.37, Mg1 +0.58 (with η = 0.83, so of unsure sign), Mg2 −0.60, Mg3 +0.41 (with η = 1.00, so of unsure sign), Mg4 +0.29.", "At another element's site that isn't called unsure, a coarser mesh of k-points may change the gradient by up to a quarter, or by 0.04 × 10²¹ V/m² where it is small."]}, "run_times": {"this_property": ["r²SCAN single point with electric field gradients, 2 runs (21 atoms, 800 eV cutoff): 63 s (540 k-points) and 98 s (300 k-points) on 16 vCPUs.", "r²SCAN single point (21 atoms, 300 k-points): 21 s on 16 vCPUs (AMD EPYC).", "Together these used 49 vCPU-minutes."]}}